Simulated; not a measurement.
{"formula": "YRu2B2", "space_group": "Fddd", "property": "relaxed structure and formation energy", "method": {"name": "r²SCAN", "program": "dft", "known_error": "On alloys and other crystals with few anions or none in our tests, it missed measured formation enthalpies by 0.05 eV per atom and volumes by 1.5% on average. Its competing phases and elements may have used any of our builds. Put on one zero, their energies agreed within 0.13 meV per atom in nine of ten, but about one magnetic run in fifty ended in another state."}, "notes": ["A learned potential took the relaxation's first steps, and DFT finished it. No distortion of lower symmetry was looked for, except any that an order of spins or orbitals brings, so the crystal may be unstable against one.", "The hull is built from a list of measured and predicted phases of these elements, in the same method. Most of those were relaxed by a learned potential and then loosely by DFT, which in a few left the potential's cell as it was.", "In our tests the cohesive energies of 22 transition metals missed by 0.4 eV per atom on average, and a compound carries its elements' errors in proportion.", "The states at the Fermi level are averaged over about 0.1 eV.", "The formation energy is relative to hcp Y (ferromagnetic in r²SCAN, unlike the real metal; the moments lower that metal by about 40 meV per Y atom), hcp Ru and α-rhombohedral B."], "caution": "Some of these results are doubtful; see the notes after them.", "values": {"formation_energy_eV_per_atom": -0.617, "energy_above_hull_meV_per_atom": 0, "cohesive_energy_eV_per_atom": 6.44, "band_gap_eV": 0.0, "states_at_fermi_level_per_eV_per_atom": 0.26, "unenhanced_sommerfeld_coefficient_mJ_per_K2_per_mol_of_atoms": 0.62, "density_g_per_cm3": 7.28, "volume_Å3_per_atom": 14.26, "magnetic_order": "none", "dimensions_of_bonding": 3, "is_polar": false, "nearest_neighbours_Å": {"Ru–B": 2.05, "Y–B": 2.77}, "neighbours": {"Y": "6 B (2 at 2.77 and 4 at 2.98 Å), 4 Ru at 2.98 Å and 4 Y at 3.68 Å [6 more Ru at 3.50 to 3.57 Å]", "Ru": "4 B (2 at 2.05 and 2 at 2.15 Å), 3 Ru (1 at 2.68 and 2 at 2.78 Å) and 2 Y at 2.98 Å [RuB₄ tetrahedron, angles 97 to 122°]", "B": "4 Ru (2 at 2.05 and 2 at 2.15 Å) and 3 Y (1 at 2.77 and 2 at 2.98 Å)"}, "lowest_mixture_of_other_formulas": [{"formula": "Y3Ru8B6", "space_group": "Fmmm", "share_of_atoms": 0.68, "formation_energy_eV_per_atom": -0.533, "structure_is_by_analogy": true}, {"formula": "YRuB2", "space_group": "Pnma", "share_of_atoms": 0.32, "formation_energy_eV_per_atom": -0.649, "structure_is_from": "the Materials Project"}], "energy_above_that_mixture_meV_per_atom": -47}, "structure": {"origin_choice": 2, "cell": {"a": 6.611, "b": 8.903, "c": 9.69}, "sites": [["Y", "8a", 0.125, 0.125, 0.125], ["Ru", "16g", 0.125, 0.125, 0.4865], ["B", "16f", 0.125, 0.4359, 0.125]], "relaxed_in": "r²SCAN", "before_relaxation": {"source": "a calculated one, made by putting other elements into a structure from the Materials Project or the Crystallography Open Database and relaxing it with the learned potential PET-OMat", "space_group": "Fddd", "origin_choice": 2, "cell": {"a": 6.611, "b": 9.006, "c": 9.693}, "sites": [["Y", "8a", 0.125, 0.125, 0.125], ["Ru", "16g", 0.125, 0.125, 0.4864], ["B", "16f", 0.125, 0.4365, 0.125]]}}, "notes_on_the_results": {"notes": ["Learned potentials relaxed some other structures of this formula and put them higher, and DFT didn't calculate them, so one may still be lower. The nearest is in space group I4/mmm, and is estimated to lie about 55 meV per atom higher.", "The relaxed crystal is itself among the listed phases, one built by analogy with a form of GdRu₂B₂.", "No lower state came from starting with parallel spins.", "Its electrons could fill whole bands, but these overlap the next by at least 1.24 eV."]}, "run_times": {"relaxation_and_ground_state": ["The learned potential PET-MAD, first guess at the structure, which DFT may not use (10 atoms): 12 s on 4 vCPUs (AMD EPYC).", "r²SCAN single point, 5 runs (10 atoms): from 10 s (256 k-points, light settings) to 19 s (256 k-points, spin-polarised, light settings) on 4 vCPUs (AMD EPYC), summing to 76 s.", "r²SCAN relaxation (10 atoms, 288 k-points, 6 steps): 10 s on 16 vCPUs (AMD EPYC).", "r²SCAN single point with band energies (10 atoms, 7×7×7 k-mesh, bands at 254 k-points): 10 s on 16 vCPUs (AMD EPYC).", "Together these used 11 vCPU-minutes."]}}